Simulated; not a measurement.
{"formula": "Lu2CBr2", "space_group": "R-3m", "property": "band gap", "method": {"name": "HSE06, without phonons or spin–orbit coupling, but for the values that name the coupling", "program": "dft", "known_error": "In our tests on 150 semiconductors to which it gave 1 to 4 eV, HSE06 missed the measured gap by 0.3 eV on average, and was up to about 1 eV too narrow in ionic ones."}, "notes": ["In our tests on 16 gaps under 4 eV, HSE06 with the coupling was 0.2 eV narrower than measured on average, and it can be 1 eV narrower in an ionic crystal.", "Coordinates of k are in the reciprocal axes of the conventional cell."], "values": {"band_gap_eV": 1.6, "gap_type": "indirect", "valence_top_at": "Γ", "conduction_bottom_at": "zone-boundary point k = (0.5, 0, 0.5)", "least_direct_gap_eV": 1.82, "least_direct_gap_at": "zone-boundary point k = (0.5, 0, 0.5)", "band_gap_with_spin_orbit_eV": 1.55}, "structure": {"cell": {"a": 3.638, "c": 28.703}, "sites": [["Lu", "6c", 0, 0, 0.3778], ["C", "3a", 0, 0, 0], ["Br", "6c", 0, 0, 0.2229]], "relaxed_in": "r²SCAN+rVV10", "starting_structure": "a calculated one, made by putting other elements into a structure from the Materials Project or the Crystallography Open Database and relaxing it with the learned potential PET-OMat"}, "ground_state": {"method": "r²SCAN+rVV10", "program": "dft", "energy_above_hull_meV_per_atom": 0, "band_gap_eV": 1.11, "magnetic_order": "none"}, "notes_on_the_results": {"notes": ["The gap with spin–orbit coupling is HSE06's, less the 0.05 eV that the coupling takes from the gap in r²SCAN on this structure."]}, "run_times": {"this_property": ["HSE06 single point with band energies (5 atoms, 169 k-points, bands at 4 k-points): 28 s on 16 vCPUs (Intel Xeon).", "r²SCAN single point, 2 runs (5 atoms): 4 s (100 k-points) and 9 s (432 k-points) on 4 vCPUs (Intel Xeon).", "r²SCAN single point with band energies, 2 runs (5 atoms, 100 k-points): 6 s (bands at 34 k-points) and 10 s (bands at 81 k-points) on 4 vCPUs (Intel Xeon).", "r²SCAN+SOC single point with band energies (5 atoms, 100 k-points, with a search for the band edges over many further k-points): 9 s on 16 vCPUs (Intel Xeon).", "Together these used 12 vCPU-minutes.", "Of these, the runs added for a study of the band edges with spin–orbit coupling (methods run: r²SCAN, r²SCAN+SOC) used 4.3 vCPU-minutes.", "A calculation may also rest on runs that weren't added for it."]}}